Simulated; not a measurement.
{"formula": "SrY2O4", "space_group": "Pnma", "property": "Seebeck coefficient against doping and temperature", "of": {"carriers": "electrons"}, "method": {"name": "Boltzmann equation at a constant relaxation time, on r²SCAN's bands with spin–orbit coupling", "program": "The DFT code and BoltzTraP2 26.3.1", "known_error": "In our only tests with gaps over 1 eV in r²SCAN, on three oxides and TiCoSb, whose gaps reach 2.2 eV, it fell short of all 14 measured coefficients, typically by a third. Our checks add no k-points between the lines that a note describes, so a value can occasionally be off by several times what they show, above all where many bands cross near an edge, as in a supercell."}, "notes": ["Each mass is that of one parabolic band with as many electrons and the same conductivity or Seebeck coefficient.", "The values without an axis are for grains of all orientations side by side.", "While one sign of carrier conducts, the coefficient depends on how the relaxation time changes with energy, and not on its length. The second set of values has scattering in proportion to the density of states, which in doped crystals missed measurements by more, nearly always falling short, and sometimes had the wrong sign.", "The highest power factor is sought among the dopings of 10¹⁷ to 10²¹ per cm³ that give the coefficient the carriers' own sign, and leave the Fermi level within 0.5 eV of the gap.", "Doping only moves the Fermi level in the static crystal's bands, which is crude at 10²¹ per cm³. Phonon drag and polarons are left out, and whether the crystal can be so doped or so heated isn't calculated.", "The remaining notes are on the crystal's structure and ground state.", "The gap in r²SCAN is typically 20 to 30% too narrow, by our tests."], "values": {"net_doping_per_cm3": [1e+18, 1e+19, 1e+20, 1e+21], "seebeck_coefficient_microvolt_per_K": {"300 K": [-473, -278, -110, -26], "600 K": [-565, -368, -182, -49], "900 K": [-618, -421, -229, -72]}, "seebeck_coefficient_with_scattering_by_density_of_states_microvolt_per_K": {"300 K": [-427, -234, -77, -13], "600 K": [-516, -320, -139, -23], "900 K": [-568, -370, -181, -36]}, "seebeck_coefficient_by_axis_microvolt_per_K": {"a": {"300 K": [-471, -276, -108, -21], "600 K": [-563, -366, -181, -40], "900 K": [-615, -417, -224, -61]}, "b": {"300 K": [-474, -279, -111, -30], "600 K": [-566, -369, -183, -57], "900 K": [-621, -423, -231, -82]}, "c": {"300 K": [-473, -278, -110, -23], "600 K": [-565, -368, -182, -43], "900 K": [-617, -420, -227, -63]}}, "conductivity_over_relaxation_time_1e18_per_ohm_m_s": {"300 K": [0.034, 0.34, 3.4, 30], "600 K": [0.033, 0.33, 3.3, 29], "900 K": [0.032, 0.32, 3.2, 28]}, "conductivity_over_relaxation_time_by_axis_1e18_per_ohm_m_s": {"a": {"300 K": [0.021, 0.21, 2.0, 17], "600 K": [0.02, 0.2, 2.0, 16], "900 K": [0.019, 0.19, 1.9, 15]}, "b": {"300 K": [0.05, 0.5, 4.9, 44], "600 K": [0.049, 0.49, 4.8, 44], "900 K": [0.048, 0.48, 4.7, 43]}, "c": {"300 K": [0.032, 0.32, 3.2, 28], "600 K": [0.032, 0.32, 3.1, 27], "900 K": [0.031, 0.31, 3.0, 25]}}, "fermi_level_above_the_conduction_band_bottom_eV": {"300 K": [-0.08, -0.01, 0.08, 0.39], "600 K": [-0.21, -0.09, 0.06, 0.38], "900 K": [-0.36, -0.18, 0.02, 0.37]}, "conductivity_mass_in_electron_masses": {"300 K": [0.82, 0.82, 0.84, 0.95], "600 K": [0.84, 0.84, 0.85, 0.98], "900 K": [0.87, 0.87, 0.88, 1.0]}, "seebeck_mass_in_electron_masses": {"300 K": [0.85, 0.85, 0.87, 0.87], "600 K": [0.87, 0.87, 0.88, 0.83], "900 K": [0.88, 0.88, 0.88, 0.83]}, "highest_power_factor_over_relaxation_time_1e10_W_per_m_K2_s": {"300 K": 4.1, "600 K": 12, "900 K": 20}, "doping_at_that_power_factor_per_cm3": {"300 K": 7e+19, "600 K": 2e+20, "900 K": 3e+20}, "seebeck_coefficient_at_that_power_factor_microvolt_per_K": {"300 K": -129, "600 K": -132, "900 K": -145}, "gap_of_these_bands_eV": 4.29}, "structure": {"cell": {"a": 10.072, "b": 3.409, "c": 11.92}, "sites": [["Sr", "4c", 0.2472, 0.25, 0.1496], ["Y", "4c", 0.0769, 0.25, 0.3879], ["Y", "4c", 0.0771, 0.25, 0.8895], ["O", "4c", 0.075, 0.25, 0.5773], ["O", "4c", 0.2886, 0.25, 0.8249], ["O", "4c", 0.3742, 0.25, 0.5199], ["O", "4c", 0.4853, 0.25, 0.2839]], "relaxed_in": "r²SCAN", "starting_structure": "a measured one from the Crystallography Open Database"}, "ground_state": {"method": "r²SCAN", "program": "dft", "energy_above_hull_meV_per_atom": 0, "magnetic_order": "none"}, "notes_on_the_results": {"notes": ["The bands have a gap of 4.29 eV, against a gap of 4.29 eV without spin–orbit coupling.", "Within 0.3 eV of their bottom, the conduction bands have minima at Γ (one valley).", "The sums count the calculated bands' states within 1.2 eV of the band edges, with BoltzTraP2's limit on the Fermi function's argument (fd._FD_XMAX) set to 60. For the second set, our script finds the mean squared velocity at each energy in bins of 0.005 meV, on up to eight randomly shifted k-meshes.", "BoltzTraP2 interpolated the bands from 405 k-points that symmetry leaves distinct, and misses further points near the edges by about 1 meV. The crystal's lattice planes lie up to 11.9 Å apart, so each k-point near a band edge was put on a line of 16 across the zone, at right angles to those planes. As a check, the sums were repeated with lines of half as many, and with a Fourier series that is smoother from one line to the next, each time with other random shifts. That changes the given tables of Seebeck coefficients and conductivities by 5% or less, with a coefficient's size taken as at least 86 μV/K and at most 500."]}, "run_times": {"this_property": ["r²SCAN+SOC single point with band energies, 5 runs (28 atoms, 24 k-points): from 55 s (bands at 28 k-points) to 5.8 min (bands at 153 k-points) on 16 vCPUs, summing to 12 min.", "BoltzTraP2, band interpolation and Boltzmann transport, 3 runs (28 atoms, 28 bands): from 35 s (219 irreducible k-points) to 46 s (405 irreducible k-points) on 4 vCPUs (AMD EPYC), summing to 2.1 min.", "BoltzTraP2, band interpolation and search for valleys (28 atoms, 28 bands, 104 irreducible k-points): 2 s on 4 vCPUs (Intel Xeon).", "Together these used 3.2 vCPU-hours."]}}